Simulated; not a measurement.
{"formula": "NiPO4", "space_group": "Pna2_1", "property": "orbital make-up of the electronic states", "method": {"name": "r²SCAN+U (U = 2.4 eV on Ni), with Löwdin's projections of the states", "program": "our DFT code", "known_error": "In our tests on eleven compounds of Cr to Ni, VASP's U, which acts on other orbitals than our DFT code's, gave the d states 1 to 9 points more of the valence edge, in one made the lowest empty state another band's, and moved the d states' centre up by up to 0.4 eV and the anion's p down by up to 0.6 in the five where those were compared, while another choice of orbitals often changes a share by 10 to 60% of itself."}, "notes": ["Our DFT code projects the states on free atoms' orbitals, made orthogonal by Löwdin's method, and our own script averages over energy, so counts and shares are approximate.", "A shell's centre is the mean energy of the middle 80% of its filled states, over all its element's atoms, and its marks are the means around their 10% and 90% points. Its count includes its share of the bonds, so a formally empty shell has one too.", "What a shell has below the lowest energy that is counted, as in the 2s bands of N, O and F, is left out, so its count can be short.", "Energies are from the valence-band top, and states are counted down to −12 eV. A shell may have gaps between its marks, so its centre is a mean and needn't be a level. Weight in a distant band can pull a mark far out, and the centre too.", "The U lowers the filled states of the shell that it acts on and raises the empty ones, so these figures depend on its size.", "The shares of the highest filled and the lowest empty state are means over any states that are degenerate with them. Those within 0.3 eV can differ, since a flatter band nearby can outweigh that state.", "The rest of the states lies in shells that aren't named, such as most elements' outer s, or in no orbital, as between the atoms. Most metals' empty p shells aren't projected on, so their neighbours' counts and shares take in part of that weight.", "The remaining notes are on the crystal's structure and ground state.", "In our tests on oxides, the gap in r²SCAN with a U missed measured ones by 0.5 eV on average, and was about as often too wide as too narrow.", "r²SCAN+U can choose the wrong magnetic order, or give one to a crystal that really has none."], "caution": "The crystal's structure or ground state is in some doubt; see the notes after the results.", "structure": {"cell": {"a": 9.987, "b": 4.915, "c": 6.872}, "sites": [["Ni", "4a", 0.1558, 0.1768, 0], ["P", "4a", 0.093, 0.6738, 0.2532], ["O", "4a", 0.0557, 0.2582, 0.7855], ["O", "4a", 0.1112, 0.3661, 0.2219], ["O", "4a", 0.1426, 0.8158, 0.0676], ["O", "4a", 0.17, 0.7624, 0.4368]], "relaxed_in": "r²SCAN+U (U = 2.4 eV on Ni)", "starting_structure": "a calculated one from the Alexandria database"}, "values": {"filled_shells": {"Ni 3d": {"electrons_per_atom": 7.8, "centre_eV": -4.45, "lower_mark_eV": -7.1, "upper_mark_eV": -1.4}, "P 3p": {"electrons_per_atom": 1.0, "centre_eV": -4.98, "lower_mark_eV": -6.8, "upper_mark_eV": -2.2}, "O 2p": {"electrons_per_atom": 5.0, "centre_eV": -2.83, "lower_mark_eV": -6.8, "upper_mark_eV": -0.5}}, "shares_within_0.3_eV_of_the_valence_band_top_percent": {"O 2p": 89, "Ni 3d": 10, "the rest": 1}, "shares_within_0.3_eV_of_the_conduction_band_bottom_percent": {"Ni 3d": 69, "O 2p": 26, "P 3p": 1, "the rest": 4}, "shares_of_the_highest_filled_state_percent": {"O 2p": 86, "Ni 3d": 12, "the rest": 1}, "shares_of_the_lowest_empty_state_percent": {"Ni 3d": 69, "O 2p": 25, "P 3p": 2, "the rest": 4}}, "ground_state": {"method": "r²SCAN+U", "program": "our DFT code", "energy_above_hull_meV_per_atom": 197, "magnetic_order": "antiferromagnetic"}, "notes_on_the_results": {"notes": ["The remaining notes are on the crystal's structure and ground state.", "Another structure of this formula, one from the Materials Project in space group P2_1/m, lies 73 meV per atom below the crystal.", "The electrons with a U may settle in several states, and this is the lowest that a search found in this cell."]}, "run_times": {"this_property": ["Our DFT code, r²SCAN+U single point with density of states (48 atoms, 48 k-points, 294-point k-mesh for the density of states, spin-polarised): 6.3 min on 16 vCPUs (Intel Xeon)."]}}